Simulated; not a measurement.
{"formula": "K2SrNi(NO2)6", "space_group": "Fm-3", "property": "orbital make-up of the electronic states", "method": {"name": "r²SCAN+U (U = 2.4 eV on Ni), with Löwdin's projections of the states", "program": "our DFT code", "known_error": "In our tests on eleven compounds of Cr to Ni, VASP's U, which acts on other orbitals than our DFT code's, gave the d states 1 to 9 points more of the valence edge, in one made the lowest empty state another band's, and moved the d states' centre up by up to 0.4 eV and the anion's p down by up to 0.6 in the five where those were compared, while another choice of orbitals often changes a share by 10 to 60% of itself."}, "notes": ["Our DFT code projects the states on free atoms' orbitals, made orthogonal by Löwdin's method, and our own script averages over energy, so counts and shares are approximate.", "A shell's centre is the mean energy of the middle 80% of its filled states, over all its element's atoms, and its marks are the means around their 10% and 90% points. Its count includes its share of the bonds, so a formally empty shell has one too.", "What a shell has below the lowest energy that is counted, as in the 2s bands of N, O and F, is left out, so its count can be short.", "Energies are from the valence-band top, and states are counted down to −12 eV, or −17 for K 3p. A shell may have gaps between its marks, so its centre is a mean and needn't be a level. Weight in a distant band can pull a mark far out, and the centre too.", "The U lowers the filled states of the shell that it acts on and raises the empty ones, so these figures depend on its size.", "The shares of the highest filled and the lowest empty state are means over any states that are degenerate with them. Those within 0.3 eV can differ, since a flatter band nearby can outweigh that state.", "The rest of the states lies in shells that aren't named, such as most elements' outer s, or in no orbital, as between the atoms. Most metals' empty p shells aren't projected on, so their neighbours' counts and shares take in part of that weight.", "The empty d shell of Sr is projected on for the shares, and not for the counts.", "The d shell of Sr is wide enough to take in part of the neighbours' states, so its weight in the filled states can be too high.", "The remaining notes are on the crystal's structure and ground state.", "In our tests on oxides of divalent Mn or Ni, the gap in r²SCAN with a U was mostly too narrow, by up to 1.8 eV.", "r²SCAN+U can choose the wrong magnetic order, or give one to a crystal that really has none."], "caution": "The crystal's structure or ground state is in some doubt; see the notes after the results.", "structure": {"cell": {"a": 10.48}, "sites": [["K", "8c", 0.25, 0.25, 0.25], ["Sr", "4a", 0, 0, 0], ["Ni", "4b", 0.5, 0.5, 0.5], ["N", "24e", 0.3014, 0, 0], ["O", "48h", 0, 0.1015, 0.2394]], "relaxed_in": "r²SCAN+U (U = 2.4 eV on Ni)", "starting_structure": "a measured one from the Crystallography Open Database"}, "values": {"filled_shells": {"K 3p": {"electrons_per_atom": 6.0, "centre_eV": -12.78, "lower_mark_eV": -12.8, "upper_mark_eV": -12.7}, "Ni 3d": {"electrons_per_atom": 8.3, "centre_eV": -3.29, "lower_mark_eV": -5.7, "upper_mark_eV": -1.9}, "N 2p": {"electrons_per_atom": 2.6, "centre_eV": -7.43, "lower_mark_eV": -9.2, "upper_mark_eV": -3.3}, "O 2p": {"electrons_per_atom": 4.5, "centre_eV": -4.38, "lower_mark_eV": -8.9, "upper_mark_eV": -1.5}}, "shares_within_0.3_eV_of_the_valence_band_top_percent": {"O 2p": 43, "N 2p": 22, "Ni 3d": 15, "Sr 4d": 2, "the rest": 18}, "shares_within_0.3_eV_of_the_conduction_band_bottom_percent": {"N 2p": 48, "O 2p": 47, "Sr 4d": 1, "the rest": 3}, "shares_of_the_highest_filled_state_percent": {"O 2p": 41, "N 2p": 24, "Ni 3d": 15, "Sr 4d": 6, "the rest": 15}, "shares_of_the_lowest_empty_state_percent": {"N 2p": 48, "O 2p": 47, "the rest": 5}, "other_spins_edge_below_the_valence_band_top_eV": 0.98, "other_spins_edge_above_the_conduction_band_bottom_eV": 0.09, "top_and_bottom_have_opposite_spins": false}, "ground_state": {"method": "r²SCAN+U", "program": "our DFT code", "energy_above_hull_meV_per_atom": 111, "magnetic_order": "ferromagnetic", "kind_of_order_is_decided_in_this_method": false}, "notes_on_the_results": {"notes": ["The highest energy at which K 3p holds most of the states is −12.74 eV, and the next band begins 0.50 eV above that.", "The remaining notes are on the crystal's structure and ground state.", "The magnetic order is undecided, since the lowest states are too close to rank with confidence. The spins lie 7.4 Å or more apart and hardly couple, so they would be paramagnetic at all but the lowest temperatures.", "The gap depends on the order: in r²SCAN+U and on the same k-points, another state, with opposed spins and no net moment, has a gap that is 0.06 eV wider."]}, "run_times": {"this_property": ["Our DFT code, r²SCAN+U single point with density of states, 2 runs (22 atoms, 4×4×4 k-mesh, 9×9×9 k-mesh for the density of states, spin-polarised): 32 to 39 s each on 16 vCPUs (Intel Xeon).", "Of these, the runs added for the analysis of the shells (methods run: r²SCAN+U) used 10 vCPU-minutes.", "Of these, the runs added for the analysis of the band edges (methods run: r²SCAN+U) used 8.5 vCPU-minutes.", "A calculation may also rest on runs that weren't added for it."]}}